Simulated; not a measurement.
{"formula": "Y2Mo4O15", "space_group": "P2_1/c", "property": "relaxed structure and formation energy", "method": {"name": "r²SCAN", "program": "dft", "known_error": "On oxides and halides in our tests, it missed measured formation enthalpies by 0.07 eV per atom and volumes by 1% on average. Its competing phases and elements may have used one too. Put on one zero, their energies agreed within 0.13 meV per atom in nine of ten, but about one magnetic run in fifty ended in another state."}, "notes": ["A learned potential took the relaxation's first steps, and DFT finished it. No distortion of lower symmetry was looked for, except any that an order of spins or orbitals brings, so the crystal may be unstable against one.", "The hull is built from a list of measured and predicted phases of these elements, in the same method. Most of those were relaxed by a learned potential and then loosely by DFT, which in a few left the potential's cell as it was.", "In our tests the cohesive energies of 22 transition metals missed by 0.4 eV per atom on average, and a compound carries its elements' errors in proportion.", "A label such as Mo1 counts that element's sites, in the structure's order.", "The formation energy is relative to hcp Y (ferromagnetic in r²SCAN, unlike the real metal; the moments lower that metal by about 40 meV per Y atom), bcc Mo and O₂ molecules.", "Our list of phases has no other structure of this formula, so none was compared.", "In a wide-gap oxide of Ti, V, Nb, Ta, Mo or W, the gap in r²SCAN is typically 0 to 15% below the measured edge of absorption, by our tests."], "structure": {"cell": {"a": 6.818, "b": 9.605, "c": 10.587, "beta": 105.27}, "sites": [["Y", "4e", 0.2892, 0.0231, 0.7246], ["Mo", "4e", 0.1196, 0.0962, 0.1551], ["Mo", "4e", 0.4195, 0.7435, 0.9893], ["O", "2a", 0, 0, 0], ["O", "4e", 0.0523, 0.0292, 0.2914], ["O", "4e", 0.1108, 0.2227, 0.6461], ["O", "4e", 0.2557, 0.6352, 0.3843], ["O", "4e", 0.2814, 0.6529, 0.0821], ["O", "4e", 0.3767, 0.0567, 0.1812], ["O", "4e", 0.3802, 0.168, 0.9006], ["O", "4e", 0.4791, 0.1266, 0.6039]], "relaxed_in": "r²SCAN", "before_relaxation": {"source": "a measured one from the Crystallography Open Database", "space_group": "P2_1/c", "cell": {"a": 6.819, "b": 9.591, "c": 10.53, "beta": 105.59}, "sites": [["Y", "4e", 0.2874, 0.023, 0.7232], ["Mo", "4e", 0.1211, 0.0951, 0.1561], ["Mo", "4e", 0.4183, 0.7432, 0.9887], ["O", "2a", 0, 0, 0], ["O", "4e", 0.0547, 0.028, 0.2933], ["O", "4e", 0.1112, 0.2242, 0.6464], ["O", "4e", 0.2545, 0.6345, 0.3824], ["O", "4e", 0.2776, 0.6528, 0.0796], ["O", "4e", 0.3781, 0.0569, 0.1832], ["O", "4e", 0.3824, 0.1682, 0.8995], ["O", "4e", 0.4782, 0.127, 0.6028]]}}, "values": {"formation_energy_eV_per_atom": -2.607, "energy_above_hull_meV_per_atom": 0, "cohesive_energy_eV_per_atom": 6.1, "band_gap_eV": 3.76, "gap_is_direct": false, "least_direct_gap_eV": 3.82, "density_g_per_cm3": 3.98, "volume_Å3_per_atom": 15.93, "magnetic_order": "none", "dimensions_of_bonding": 3, "is_polar": false, "nearest_neighbours_Å": {"Mo–O": 1.74, "Y–O": 2.26}, "neighbours": {"Y": "7 O at 2.26 to 2.36 Å", "Mo1": "5 O (4 at 1.74 to 1.87 and 1 at 2.51 Å) [MoO₄ tetrahedron, angles 103 to 116°]", "Mo2": "4 O (1 at 1.75, 2 at 1.76 and 1 at 1.79 Å) [MoO₄ tetrahedron]", "O1": "2 Mo at 1.87 Å (180° apart)", "O2, O3, O5, O6, O7 and O8": "1 Mo at 1.74 to 1.76 Å and 1 Y at 2.26 to 2.36 Å", "O4": "2 Mo at 1.79 and 2.51 Å and 1 Y at 2.33 Å"}, "shortest_distances_of_other_pairs_Å": {"Y–Mo": 3.55, "Mo–Mo": 3.75}, "lowest_mixture_of_other_formulas": [{"formula": "Y2Mo3O12", "space_group": "C2/c", "share_of_atoms": 0.809, "formation_energy_eV_per_atom": -2.729, "structure_is_by_analogy": true}, {"formula": "MoO3", "space_group": "P2_1/c", "share_of_atoms": 0.191, "formation_energy_eV_per_atom": -2.069, "structure_is_from": "the Materials Project"}], "energy_above_that_mixture_meV_per_atom": -3}, "measured": ["Measured at an unlisted temperature: a = 6.819 Å, b = 9.591 Å, c = 10.530 Å and β = 105.59° (Laufer et al., New Journal of Chemistry, 2013; COD 7054112). The relaxed volume is 0.8% larger. In the measured cell, the relaxed fractional coordinates put every atom within 0.04 Å of its measured place.", "The measured optical gap is about 3.5 eV, from a Tauc plot for an indirect gap, at an unstated temperature, by diffuse reflectance, on a powder, taken here to be of the form with space group P2_1/c (Wang et al., RSC Advances, 2021).", "Measured: band gap 3.5 eV (monoclinic, powder, UV-vis diffuse reflectance).", "Measured: volume 15.79 Å³/atom (293 K, diffraction)."], "notes_on_the_results": {"notes": ["Through its 7 O, Y shares an edge with 1 Mo, and corners with 6 Mo. Through its 5 O, Mo1 shares an edge with 1 Y, and corners with 2 Y and 2 Mo (Mo–O–Mo 130 to 180°). Through its 4 O, Mo2 shares corners with 4 Y and 1 Mo (Mo–O–Mo 130°).", "The MoO₃ in the mixture lies 28 meV per atom below a measured form, which is in space group Pnma (COD 9014987).", "The relaxed crystal is itself among the listed phases, one from the Materials Project, and the Materials Project or the COD lists a sample in its space group.", "No moments survive from a start with parallel spins.", "The band gap is indirect, from the zone-boundary point k = (0.5, 0, 0) to Γ. The least direct gap lies at the zone-boundary point k = (0.5, 0, 0). Here k is in the reciprocal axes of the conventional cell."]}, "run_times": {"relaxation_and_ground_state": ["The learned potential PET-MAD, first guess at the structure, which DFT may not use (42 atoms): 17 s on 4 vCPUs (AMD EPYC).", "r²SCAN single point, 2 runs (42 atoms): 50 s (20 k-points, spin-polarised) and 1.8 min (60 k-points) on 4 vCPUs.", "r²SCAN relaxation (42 atoms, 20 k-points, 5 steps): 42 s on 4 vCPUs (Intel Xeon 6975P-C).", "r²SCAN single point with band energies (42 atoms, 20 k-points, bands at 47 k-points): 3 s on one H100 GPU.", "r²SCAN single point with band energies (42 atoms, 20 k-points, bands at 10 k-points): 21 s on 4 vCPUs (AMD EPYC 9R45).", "Together these used 16 vCPU-minutes and 3 s of an H100."]}}